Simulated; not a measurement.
{"formula": "Zn3MoN4", "space_group": "Pmn2_1", "property": "infrared spectrum", "method": {"name": "r²SCAN, from the harmonic vibrations at Γ and the Born charges", "program": "dft", "known_error": "In our tests of r²SCAN on 200 measured infrared and Raman lines of 41 crystals, half of the frequencies were within 1.6% and nine in ten within 7%, soft ones worst, but no intensity was compared with a measurement."}, "notes": ["By symmetry, the optical modes are 10A2, seen in Raman spectra alone; and 13A1 + 9B1 + 13B2, seen in both Raman and infrared spectra.", "The lines are at their harmonic, transverse frequencies. Stability away from Γ wasn't calculated. Only some are described one by one, mostly the strongest. Intensities are areas, averaged over directions and for a mole of the formula as it's written. A relative one has the largest as 100, and is null where symmetry forbids the line. Brackets give the direction of the field that is absorbed. Only the main shares of the kinetic energy are given. A line with no motion named may still stretch bonds.", "The remaining notes are on the crystal's structure and ground state.", "The gap in r²SCAN is typically 20 to 30% too narrow, by our tests."], "caution": "Some of these results are doubtful; see the notes after them.", "values": {"infrared_active_lines": 35, "strongest_line_cm-1": 665, "its_intensity_km_per_mol": 2316, "total_intensity_km_per_mol": 8992, "highest_polar_longitudinal_frequency_cm-1": 849, "lines": [{"frequency_cm-1": 108, "symmetry": "A2", "relative_intensity": null, "raman_active": true, "kinetic_energy": "Zn 91%"}, {"frequency_cm-1": 448, "symmetry": "B1 (∥ a)", "relative_intensity": 16, "raman_active": true, "kinetic_energy": "N 89%"}, {"frequency_cm-1": 452, "symmetry": "A1 (∥ c)", "relative_intensity": 33, "raman_active": true, "kinetic_energy": "N 87%"}, {"frequency_cm-1": 454, "symmetry": "B2 (∥ b)", "relative_intensity": 20, "raman_active": true, "kinetic_energy": "N 90%"}, {"frequency_cm-1": 507, "symmetry": "B2 (∥ b)", "relative_intensity": 18, "raman_active": true, "kinetic_energy": "N 95%"}, {"frequency_cm-1": 665, "symmetry": "B1 (∥ a)", "relative_intensity": 100, "raman_active": true, "kinetic_energy": "N 82%, Mo 18%", "motion": "stretches Mo–N"}, {"frequency_cm-1": 702, "symmetry": "A1 (∥ c)", "relative_intensity": 96, "raman_active": true, "kinetic_energy": "N 85%", "motion": "stretches Mo–N"}, {"frequency_cm-1": 735, "symmetry": "B2 (∥ b)", "relative_intensity": 30, "raman_active": true, "kinetic_energy": "N 85%", "motion": "stretches Mo–N"}, {"frequency_cm-1": 745, "symmetry": "B2 (∥ b)", "relative_intensity": 31, "raman_active": true, "kinetic_energy": "N 86%", "motion": "stretches Mo–N"}, {"frequency_cm-1": 848, "symmetry": "A1 (∥ c)", "relative_intensity": 0, "raman_active": true, "kinetic_energy": "N 100%", "motion": "stretches Mo–N"}], "all_absorbing_lines_cm-1": [114, 136, 140, 145, 151, 155, 172, 173, 174, 187, 205, 220, 234, 238, 247, 249, 417, 439, 448, 452, 454, 455, 485, 500, 507, 523, 525, 529, 665, 690, 702, 735, 745, 845, 848], "their_relative_intensities": [0, 0, 0, 0, 0, 0, 0, 0, 0, 0, 2, 14, 9, 12, 1, 0, 0, 0, 16, 33, 20, 0, 1, 0, 18, 2, 1, 1, 100, 1, 96, 30, 31, 0, 0]}, "structure": {"cell": {"a": 6.499, "b": 5.623, "c": 5.296}, "sites": [["Zn", "2a", 0, 0.1669, 0], ["Zn", "4b", 0.2486, 0.3323, 0.4989], ["Mo", "2a", 0, 0.8299, 0.5], ["N", "2a", 0, 0.1429, 0.6162], ["N", "2a", 0, 0.8289, 0.1504], ["N", "4b", 0.2368, 0.6735, 0.6157]], "relaxed_in": "r²SCAN", "starting_structure": "a calculated one from the Materials Project"}, "ground_state": {"method": "r²SCAN", "program": "dft", "energy_above_hull_meV_per_atom": 0, "magnetic_order": "none"}, "notes_on_the_results": {"notes": ["The second strongest line, at 702 cm⁻¹, is 96% as strong as the strongest, so a small error could make them change places.", "The Born charges, as means over directions and each element's atoms, are 2.23 for Zn, 4.11 for Mo and −2.70 for N."]}, "run_times": {"this_property": ["r²SCAN DFPT Γ-point phonons, permittivity and Born charges with their ground state (16 atoms, 96 k-points, 384-point k-mesh for the field's response in a reduced basis): 17 min on 16 vCPUs (Intel Xeon)."]}}